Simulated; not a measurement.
{"formula": "CaNpZr2O8", "space_group": "Cmmm", "property": "effective masses", "method": {"name": "r²SCAN without spin–orbit coupling or phonons, as the bare bands' conductivity masses, averaged over each edge's carriers at 300 K", "program": "Our DFT code and BoltzTraP2 26.3.1"}, "notes": ["A carrier's mass is the harmonic mean over directions.", "The distance to the next band is the least at one k-point, among the states within 0.1 eV of the edge.", "The masses are averaged over magnetic domains.", "The moments are held in their order, which a real crystal may have lost at 300 K. Another order, even of nearly the same energy, can halve or double a heavy mass.", "Values are capped at 50 mₑ. A heavier mass is only rough, and the interpolation's noise can make it far too light.", "In reality an actinide's 5f bands are much changed by spin–orbit coupling and by correlation, which are left out, so the figures for any edge that is made of them are only a rough guide.", "The remaining notes are on the crystal's structure and ground state.", "A partly filled 5f shell has several states in r²SCAN, and a calculation can end in one that is up to 0.1 eV per atom above the lowest, with another gap and another ranking of the magnetic orders.", "The ground state's moments on neptunium are the spins alone, without the orbital moments that spin–orbit coupling brings. The real moments on neptunium, and their order, may be quite different, or they may vanish.", "r²SCAN puts the filled 5f levels of neptunium too high and the empty ones too low, so the real gap may be much wider than r²SCAN's, as it was by 1.5 to 2 eV in our tests of three dioxides.", "With spin–orbit coupling a gap in r²SCAN is usually too narrow, so it needn't be nearer the real one than the gap without.", "r²SCAN can choose the wrong magnetic order, or give one to a crystal that really has none."], "caution": "Some of these results are doubtful; see the notes after them.", "values": {"electron_mass_mₑ": 21, "electron_masses_by_direction_mₑ": {"along b": 17, "along c": 24, "along a": 25}, "electron_density_of_states_mass_mₑ": 12, "effective_density_of_conduction_states_at_300_K_per_cm3": 1.1e+21, "distance_to_the_next_conduction_band_of_its_spin_eV": 0.0, "hole_mass_mₑ": "over 50", "hole_masses_by_direction_mₑ": {"along a": "over 50", "along b": "over 50", "along c": "over 50"}, "hole_density_of_states_mass_mₑ": 28, "effective_density_of_valence_states_at_300_K_per_cm3": 3.7e+21, "distance_to_the_next_valence_band_of_its_spin_eV": 0.29}, "structure": {"cell": {"a": 6.983, "b": 7.069, "c": 6.657}, "sites": [["Ca", "2a", 0, 0, 0], ["Np", "2d", 0, 0, 0.5], ["Zr", "4l", 0, 0.5, 0.2417], ["O", "4i", 0, 0.321, 0], ["O", "4j", 0, 0.3035, 0.5], ["O", "8o", 0.1994, 0, 0.2777]], "relaxed_in": "r²SCAN", "starting_structure": "a calculated one from the Alexandria database"}, "ground_state": {"method": "r²SCAN", "program": "our DFT code", "energy_above_hull_meV_per_atom": 83, "magnetic_order": "antiferromagnetic"}, "repeats": [{"of": "a calculation of effective masses", "report": ["Carrier masses, on the structure that our DFT code relaxed, by BoltzTraP2 on VASP's bands in r²SCAN without spin–orbit coupling, whose gap is 2.11 eV. They are averaged over the carriers in all of a band edge's valleys at 300 K, with one relaxation time, and over magnetic domains. The figures below are only a guide, and don't count as a repeat, whether they agree or not.", "Electrons: 18.9 mₑ along b, 23.5 along c and 25.9 along a, with a harmonic mean of 22.4. Their density-of-states mass, with all bands and valleys, is 12.2 mₑ. At the edge's own wavevector, the next band of its spin lies 0.06 eV higher. Among the states within 0.1 eV of the edge, that vertical distance falls to zero.", "Holes: 300 mₑ along a, 320 along b and 2300 along c, with a harmonic mean of 440. Their density-of-states mass, with all bands and valleys, is 28.2 mₑ. At the edge's own wavevector, the next band of its spin lies 0.52 eV lower. Among the states within 0.1 eV of the edge, that vertical distance falls to about 0.31 eV.", "A mass over 50 mₑ is only rough, and the interpolation's noise can make it far too light.", "The magnetic cell is twice as large as the crystal's primitive cell. That folds the bands, so the next band can be the same one, brought from another wavevector.", "The interpolation failed this tool's checks on a uniform k-mesh of 180 points, so these masses are from one of 1,188, with any finer points near the band edges.", "Each run chooses its own uniform k-mesh, which here has 1,188 points, so part of any difference from another run may be the mesh's.", "In reality an actinide's 5f bands are much changed by spin–orbit coupling and by correlation, which are left out, so the figures for any edge that is made of them are only a rough guide.", "VASP's mean masses are 22.4 mₑ for electrons and over 50 for holes. These masses aren't settled, since they fail this tool's usual checks: the holes' interpolated slopes are too far from the calculated ones."], "run_times": {"this_calculation": ["BoltzTraP2, band interpolation and Boltzmann transport, 2 runs (24 atoms, 20 bands): 6 s (673 irreducible k-points) and 9 s (168 irreducible k-points) on 4 vCPUs (AMD EPYC).", "BoltzTraP2, band interpolation and Boltzmann transport (24 atoms, 20 bands, 2,317 irreducible k-points): 71 s on 32 vCPUs (AMD EPYC)."]}}], "notes_on_the_results": {"notes": ["Holes: 310 mₑ along a, 330 along b and 2300 along c, with a harmonic mean of 440. Their density-of-states mass, with all bands and valleys, is 28.1 mₑ. At the edge's own wavevector, the next band of its spin lies 0.51 eV lower. Among the states within 0.1 eV of the edge, that vertical distance falls to about 0.29 eV.", "HSE06 puts a band edge in another valley, so the masses may differ from these.", "The gap of these bands, 2.11 eV, is well under HSE06's, 3.59, so their edges may be other states than the real ones, or have other shapes.", "The magnetic cell is twice as large as the crystal's primitive cell. That folds the bands, so the next band can be the same one, brought from another wavevector."], "on_the_method": {"known_error": "We have no test on magnets or on bands as narrow as its electrons' and holes', whose masses depend strongly on the functional, and whose real carriers often hop as small polarons."}}, "run_times": {"this_property": ["Our DFT code, r²SCAN single point with band energies, 4 runs (24 atoms, 128 k-points, spin-polarised): from 81 s (bands at 57 k-points) to 3.0 min (bands at 320 k-points) on 16 vCPUs (Intel Xeon), summing to 9.9 min.", "BoltzTraP2, band interpolation and Boltzmann transport (24 atoms, 20 bands, 205 irreducible k-points): 7 s on 4 vCPUs (AMD EPYC).", "Together these used 2.7 vCPU-hours."]}}